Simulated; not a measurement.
{"title": "HCl breaking the Si–Si back bond of (*Si)₂(*SiH)SiCl, on Si(100)-(2×1), with one H on each dimer atom", "sort": "cleavage of a back bond", "process": "chemical etching, by neutral molecules or atoms in a vacuum, with no ions, light or solvent", "equation": "(*Si)₂(*SiH)SiCl + HCl(g) → (*Si)(*SiH)SiCl₂ + *SiH", "notation": "A star marks an atom that is bound to the rest of the solid, a dot a dangling bond, and (g) one molecule or atom in the gas.", "surface": "Si(100)-(2×1), with one H on each dimer atom. On the reacting Si atom, Cl took the place of H.", "molecules": ["HCl, hydrogen chloride"], "series": [{"series": "A molecule breaks one of a surface atom's bonds (the proton's relay: none; the surface: Si(100)-(2×1), with one H on each dimer atom; the site: 1; the bond: to *Si (a back bond); the atom's end groups: Cl; the atom's bonds to the solid: 3)", "what_changes": "the etchant", "here": "HCl"}, {"series": "A molecule breaks one of a surface atom's bonds (the etchant: HCl; the proton's relay: none; the surface: Si(100)-(2×1), with one H on each dimer atom; the site: 1; the atom's end groups: Cl; the atom's bonds to the solid: 3; the kind of bond: one to the solid)", "what_changes": "the bond", "here": "to *Si (a back bond)"}, {"series": "A molecule breaks one of a surface atom's bonds (the etchant: HCl; the proton's relay: none; the surface: Si(100)-(2×1), with one H on each dimer atom; the site: 1; the bond: to *Si (a back bond); the atom's bonds to the solid: 3)", "what_changes": "the atom's end groups", "here": "Cl"}, {"series": "A molecule breaks one of a surface atom's bonds (the etchant: HCl; the proton's relay: none; the atom's end groups: Cl; the atom's bonds to the solid: 3; the kind of bond: one to the solid)", "what_changes": "the surface and its site, and where an atom has unlike bonds the one that breaks", "here": "Si(100)-(2×1), with one H on each dimer atom; site 1; (*Si)₂(*SiH)SiCl; bond to *Si (a back bond)"}, {"series": "A molecule breaks one of a surface atom's bonds (the etchant: HCl; the proton's relay: none; the surface: Si(100)-(2×1), with one H on each dimer atom; the site: 1; the atom's end groups at first: Cl; the kind of bond: one to the solid; the earlier steps' gas: HCl)", "what_changes": "the number of earlier steps on that atom, and where an atom has unlike bonds the one that breaks", "here": "0, (*Si)₂(*SiH)SiCl, bond to *Si (a back bond)"}, {"series": "A molecule breaks one of a surface atom's bonds (the etchant: HX; the proton's relay: none; the surface: Si(100)-(2×1), with one H on each dimer atom; the site: 1; the bond: to *Si (a back bond); the atom's end groups: X; the atom's bonds to the solid: 3)", "what_changes": "the halogen X", "here": "Cl"}], "method": {"slab": "The slab was cut from the bulk crystal, with 7 atomic layers and an H-capped back. The lowest 2 layers and their H are held. For this record DFT relaxed all but the 32 held atoms of the slab's 80 (Si₅₆H₂₃Cl), in a periodic cell of 10.87 by 10.87 Å at 90° (1.18 nm²) that is 25 Å high.", "dft": "Plane-wave PAW DFT, with a cutoff of 510 eV (around which the plane waves fade out), a 2×2 mesh of k-points shifted from Γ by 0.5 and 0.5 of a step, Gaussian smearing of 0.01 eV and a dipole correction. Each gas is one molecule in a box, at the same cutoff. Structures were converged on r²SCAN+rVV10's own forces, to 0.03 eV/Å unless a doubt says otherwise, by our optimiser, in which a learned potential only chooses the next point. Each energy is then a single point with a search for lower electronic states, magnetic ones included. The values in HSE06-D3(BJ), rev-vdW-DF2, RPBE and ωB97M-V are such single points on r²SCAN+rVV10's structures, and not those methods' own minima or saddles. RPBE has no dispersion term, so can put a state that dispersion binds, as it does a large adsorbed molecule, far too high.", "search": "Paths were searched with the potential PET-MAD (PET-MAD-S 1.6, learned from r²SCAN without spin), with D3(BJ) added. From 2 choices of reacting atoms it relaxed 284 poses with the bonds half made, tried to climb from 4 of them to saddles, and drove the bonds from 78 other starts, and found 1 path. One of the lowest paths was then tried in DFT. Each saddle has a negative curvature in DFT, and was followed down on both sides. A lower path, or another reaction altogether, may exist. Any barrier between the gas and the path's start wasn't searched for in DFT. Beside those counts, a second search from 22 new starts, with another learned potential, offered DFT no further path. The lowest product was also sought by a second search, from new starts.", "zero_point_terms": "They are harmonic, from the vibrations of 12 atoms at and around the reacting bonds, with all the others held.", "warnings": "The optimiser's points go through the program's interface for dynamics, which can warn of a trajectory's energy whenever the search jumps to an unrelated structure. A real change of electronic state at a given structure shows against its single point, and is then listed as a doubt."}, "known_errors": ["Where 17 saddles from the same search were set against experiments, mostly for small molecules on silicon and metals, r²SCAN+rVV10's energy from the gas was off by 0.38 eV on average (70% of their mean size), and too low in 16. Against seven measured activation energies of eliminations from silanes, halodisilanes and germanes in the gas, r²SCAN+rVV10 with zero-point terms was off by 0.18 eV on average (8%), and missed our mark on the changes between like reactions (0.28 eV off, or about 100% of their mean size). On those molecules ωB97M-V (7%) and CCSD(T) (5%) met our marks. The highest step of one atom's removal didn't predict the measured activation energies of eight whole etches of Si and SiO₂, and missed our mark. Three of those, all by halogens or their atoms, had a stage for which no path to a stable product was found, and the other five were off by 0.8 eV on average (about 80%).", "In a random 44 steps with a whole barrier, a harder search from another seed moved that by a mean 0.04 eV (3%), and lowered no highest saddle by over 0.05 eV, but in two it found only a barrier 0.3 or 0.5 eV (5 or 48%) higher. Of eight with a partial or stray path, it lowered one by 1.05 eV (75% of those barriers' mean). Of 11 with no barrier, it gave a saddle in one. ", "Energies are electronic ones, extrapolated to no smearing, with no zero-point, thermal or entropy terms and no spin–orbit coupling. They hold for this slab and coverage, and the slab's size wasn't varied for this case."], "doubts": ["This is the flat monohydride, whereas a wafer that was last cleaned in HF is rougher and richer in H."], "reacting_bonds": {"mechanism_searched": "The reacting Si atom gains Cl, and the Si atom from which it parts gains H.", "site_and_mechanism": "directly", "bonds_to_form": ["Si49–Cl81", "Si41–H82"], "bonds_to_break": ["Cl81–H82", "Si49–Si41"]}, "outcome": "Three saddles were found on the path.", "values": [{"quantity": "barrier"}, {"quantity": "saddle's energy from the gas"}, {"quantity": "reverse barrier"}, {"quantity": "largest rise"}, {"quantity": "adsorption energy", "definition": "The energy of the path's start less that of the reactants apart. It's negative where the gas binds, before it reacts. Only places near the reacting sites were searched.", "eV": {"HSE06-D3(BJ)": -0.24, "RPBE": 0.1}, "zero_point_term_to_add_eV": {"r²SCAN+rVV10": 0.04}}, {"quantity": "reaction energy", "definition": "The energy of the path's end less that of the reactants apart. It's negative where the step releases energy. The product is the minimum in which this path ends, and may not be the lowest.", "eV": {"r²SCAN+rVV10": -0.14, "HSE06-D3(BJ)": -0.08, "rev-vdW-DF2": -0.11, "RPBE": 0.42, "ωB97M-V": -0.21}, "agreement": "The slab's 4 methods with dispersion agree on the sign, and span 0.13 eV, or 93% of r²SCAN+rVV10's value. RPBE, without dispersion, has the opposite sign to r²SCAN+rVV10.", "zero_point_term_to_add_eV": {"r²SCAN+rVV10": 0.06}}], "notes": ["A separate search over sites and conformers found no product of this equation alone that lies more than 0.05 eV below this path's."], "states": {"about": "All of these are r²SCAN+rVV10's, unless a key names another method. An atom's number is its place in the cell, and a bonded neighbour is any atom within about 1.3 times the sum of the covalent radii, which at a saddle can be a mere contact. Energies count from the surface before the step, with any arriving gas far away. An imaginary wavenumber is from DFT's curvature along a direction that the optimiser's model gave, so its size is a lower limit. Stiff vibrations are the harmonic ones above 1300 cm⁻¹, of the atoms around the reacting bonds alone. Bader's charges are left out where their basins were doubtful, and on a slab with covalent bonds between like atoms, where their signs can mislead. Löwdin's are on another scale, and are too positive by the electrons that their orbitals miss, as their mean shows. A slab's gap and edges are those of the whole thin slab at its k-points, surface states and underside included, so they aren't the material's own. Those points omit Γ, so they can overstate even the slab's gap, and serve only to compare states. Where a molecule has no bound empty level, its LUMO is a state of its box. The dipole is the whole cell's, and is positive where its positive end is on top.", "in_order": [{"state": "the surface before the step", "is": "a minimum", "lengths_Å": {"Si49–Si41": 2.35}, "stiff_vibrations_per_cm": [2164, 2168], "bonded_neighbours_Å": {"Si41": "Si37 2.35, Si49 2.35, Si50 2.36, Si34 2.38", "Si49": "Cl80 2.08, Si48 2.35, Si41 2.35, Si52 2.41"}, "loewdin_charges_e": {"Si41": 0.0, "Si49": 0.37, "mean of all atoms": 0.04}, "gap_eV": {"r²SCAN+rVV10": 1.67, "HSE06-D3(BJ)": 2.1}, "band_edges_from_the_vacuum_eV": {"r²SCAN+rVV10": {"highest_filled": -5.45, "lowest_empty": -3.78}, "HSE06-D3(BJ)": {"highest_filled": -5.71, "lowest_empty": -3.61}}, "dipole_e_Å": -0.1}, {"state": "the arriving gas", "is": "a molecule of HCl", "lengths_Å": {"Cl81–H82": 1.28}, "stiff_vibrations_per_cm": [2972], "bonded_neighbours_Å": {"Cl81": "H82 1.28", "H82": "Cl81 1.28"}, "loewdin_charges_e": {"H82": 0.28, "mean of all atoms": 0.05}, "homo_lumo_gap_eV": {"r²SCAN+rVV10": 7.77, "HSE06-D3(BJ)": 8.29}}, {"state": "the path's start", "is": "a minimum", "lengths_Å": {"Si49–Cl81": 4.7, "Si41–H82": 3.95, "Cl81–H82": 1.29, "Si49–Si41": 2.36}, "stiff_vibrations_per_cm": [2167, 2182, 2730], "bonded_neighbours_Å": {"Si41": "Si49 2.36, Si50 2.36, Si37 2.36, Si34 2.38", "Si49": "Cl80 2.11, Si48 2.35, Si41 2.36, Si52 2.40", "Cl81": "H82 1.29", "H82": "Cl81 1.29"}, "loewdin_charges_e": {"Si41": 0.0, "Si49": 0.35, "Cl81": -0.22, "H82": 0.25, "mean of all atoms": 0.04}, "gap_eV": {"r²SCAN+rVV10": 1.67, "HSE06-D3(BJ)": 2.1}, "dipole_e_Å": -0.21}, {"state": "saddle 1", "is": "a saddle", "energy_eV": 1.26, "lengths_Å": {"Si49–Cl81": 3.61, "Si41–H82": 1.68, "Cl81–H82": 1.92, "Si49–Si41": 2.35}, "angles_deg": {"H82–Cl81–Si49": 62, "Si41–Si49–Cl81": 54, "Cl81–H82–Si41": 108, "Si49–Si41–H82": 104}, "imaginary_wavenumber_per_cm": 558, "stiff_vibrations_per_cm": [1364, 2171, 2216], "bonded_neighbours_Å": {"Si41": "H82 1.68, Si50 2.34, Si49 2.35, Si37 2.37, Si34 2.76", "Si49": "Cl80 2.06, Si41 2.35, Si48 2.36, Si52 2.40", "Cl81": "none", "H82": "Si41 1.68, Si34 1.74"}, "loewdin_charges_e": {"Si49": 0.39, "Cl81": -0.48, "H82": 0.07, "mean of all atoms": 0.04}, "gap_eV": {"r²SCAN+rVV10": 1.69, "HSE06-D3(BJ)": 2.13}, "dipole_e_Å": -0.37, "other_bonds_since_the_reactants": "Si34–H82 formed"}, {"state": "intermediate 1", "is": "a minimum", "energy_eV": 0.58, "lengths_Å": {"Si49–Cl81": 3.35, "Si41–H82": 1.76, "Cl81–H82": 2.64, "Si49–Si41": 2.33}, "other_bonds_since_the_reactants": "Si34–H82 and Si41–Cl81 formed, and Si34–Si41 parted"}, {"state": "saddle 2", "is": "a saddle", "energy_eV": 1.14, "lengths_Å": {"Si49–Cl81": 2.67, "Si41–H82": 1.63, "Cl81–H82": 2.75, "Si49–Si41": 2.32}, "angles_deg": {"H82–Cl81–Si49": 78, "Si41–Si49–Cl81": 71, "Cl81–H82–Si41": 79, "Si49–Si41–H82": 118}, "imaginary_wavenumber_per_cm": 88, "stiff_vibrations_per_cm": [1898, 2159, 2184], "bonded_neighbours_Å": {"Si41": "H82 1.63, Si49 2.32, Si50 2.32, Si37 2.35", "Si49": "Cl80 2.08, Cl81 2.67, Si41 2.32, Si48 2.37, Si52 2.43", "Cl81": "Si49 2.67", "H82": "Si34 1.60, Si41 1.63"}, "loewdin_charges_e": {"Si41": 0.29, "Si49": 0.45, "Cl81": -0.49, "H82": -0.11, "mean of all atoms": 0.04}, "gap_eV": {"r²SCAN+rVV10": 1.35, "HSE06-D3(BJ)": 1.81}, "dipole_e_Å": -0.36, "other_bonds_since_the_reactants": "Si34–H82 formed, and Si34–Si41 parted"}, {"state": "intermediate 2", "is": "a minimum", "energy_eV": 1.07, "lengths_Å": {"Si49–Cl81": 2.25, "Si41–H82": 1.65, "Cl81–H82": 2.99, "Si49–Si41": 2.35}, "other_bonds_since_the_reactants": "Si34–H82 formed, and Si34–Si41 parted"}, {"state": "saddle 3", "is": "a saddle", "energy_eV": 1.31, "lengths_Å": {"Si49–Cl81": 2.12, "Si41–H82": 1.54, "Cl81–H82": 2.96, "Si49–Si41": 2.67}, "angles_deg": {"H82–Cl81–Si49": 66, "Si41–Si49–Cl81": 82, "Cl81–H82–Si41": 83, "Si49–Si41–H82": 81}, "imaginary_wavenumber_per_cm": 404, "stiff_vibrations_per_cm": [1870, 2179, 2189], "bonded_neighbours_Å": {"Si41": "H82 1.54, Si37 2.32, Si50 2.34, Si49 2.67, Si34 2.74", "Si49": "Cl81 2.12, Cl80 2.20, Si48 2.40, Si52 2.43, Si41 2.67", "Cl81": "Si49 2.12", "H82": "Si41 1.54, Si34 1.84"}, "loewdin_charges_e": {"Si41": 0.06, "Si49": 0.54, "Cl81": -0.25, "H82": 0.01, "mean of all atoms": 0.04}, "gap_eV": {"r²SCAN+rVV10": 1.52, "HSE06-D3(BJ)": 1.9}, "dipole_e_Å": -0.36, "other_bonds_since_the_reactants": "Si34–H82 formed"}, {"state": "the path's end", "is": "a minimum", "energy_eV": -0.14, "lengths_Å": {"Si49–Cl81": 2.08, "Si41–H82": 1.5, "Cl81–H82": 2.61, "Si49–Si41": 3.51}, "stiff_vibrations_per_cm": [2092, 2167, 2185], "bonded_neighbours_Å": {"Si41": "H82 1.50, Si37 2.32, Si34 2.34, Si50 2.35", "Si49": "Cl81 2.08, Cl80 2.10, Si52 2.40, Si48 2.43", "Cl81": "Si49 2.08", "H82": "Si41 1.50"}, "loewdin_charges_e": {"Si41": 0.16, "Si49": 0.64, "Cl81": -0.23, "H82": -0.1, "mean of all atoms": 0.04}, "gap_eV": {"r²SCAN+rVV10": 1.77, "HSE06-D3(BJ)": 2.21}}]}, "structures": {"about": "Positions in Å of the reacting groups and the atoms that hold them, with the vacuum along +z. The minima and saddles are r²SCAN+rVV10's. The slab is periodic in its plane, so two bonded atoms may be printed a cell apart.", "the path's start": "Si34 2.71 8.16 12.50; Si37 5.43 5.43 12.25; Si41 4.16 6.73 13.75; Si48 1.42 3.99 13.69; Si49 3.24 4.89 14.89; Si50 5.96 7.64 14.96; Si52 4.95 3.20 14.92; Cl80 2.66 5.24 16.89; Cl81 2.84 8.65 17.67; H82 2.82 7.38 17.41", "saddle 1": "Si34 2.63 8.25 12.44; Si37 5.41 5.45 12.23; Si41 4.26 6.62 13.95; Si48 1.44 4.00 13.71; Si49 3.23 4.80 15.02; Si50 6.06 7.62 15.05; Si52 4.98 3.16 14.93; Cl80 2.70 5.02 17.00; Cl81 2.86 8.27 15.91; H82 3.11 7.84 14.06", "saddle 2": "Si34 2.51 8.36 12.32; Si37 5.47 5.40 12.27; Si41 4.37 6.43 14.07; Si48 1.48 3.98 13.79; Si49 3.25 4.73 15.17; Si50 6.09 7.62 15.09; Si52 5.01 3.08 14.96; Cl80 2.99 4.55 17.23; Cl81 1.90 7.02 15.49; H82 3.49 7.57 13.32", "saddle 3": "Si34 2.69 8.21 12.41; Si37 5.42 5.40 12.18; Si41 4.25 6.49 13.86; Si48 1.43 3.99 13.84; Si49 3.13 4.63 15.41; Si50 5.93 7.67 14.97; Si52 5.05 3.20 15.00; Cl80 2.66 3.24 17.04; Cl81 2.73 6.32 16.63; H82 2.78 6.92 13.72", "the path's end": "Si34 2.70 8.21 12.40; Si37 5.46 5.43 12.17; Si41 4.20 6.82 13.55; Si48 1.41 3.92 13.91; Si49 3.04 4.27 15.68; Si50 5.91 7.64 14.94; Si52 5.04 3.12 15.03; Cl80 2.58 2.97 17.26; Cl81 3.02 6.06 16.75; H82 3.30 5.79 14.17"}, "notes_on_the_results": {"doubts": ["By intermediate 1, Si34–Si41 parted too. The equation doesn't show that, and the energies include it."]}, "run_times": ["r²SCAN+rVV10 relaxation, with the learned potential PET-MAD choosing the steps, 6 runs (80 to 82 atoms): 30 to 135 s each on 16 vCPUs (AMD EPYC, Intel Xeon, Intel Xeon 6975P-C).", "r²SCAN+rVV10 single point, with a search for lower electronic states, 13 runs (80 to 82 atoms): 40 to 155 s each on 16 vCPUs (AMD EPYC, Intel Xeon).", "search for the step's paths with the learned potential PET-MAD and D3(BJ), 2 runs (82 atoms): 4,447 to 4,904 s each on 16 vCPUs (AMD EPYC).", "starts for a second search with the learned potential PET-MAD and D3(BJ), 2 runs (82 atoms): 178 to 224 s each on 8 vCPUs (AMD EPYC).", "searches for saddles and their ends with a learned potential, and not DFT, 2 runs (82 atoms): 33 to 105 s each on one shared H100.", "search for the lowest product with the learned potential PET-MAD and D3(BJ) (82 atoms): 228 s on 16 vCPUs (AMD EPYC).", "r²SCAN+rVV10 relaxation of a molecule in the DFT code, with the learned potential PET-MAD choosing the steps (2 atoms): 11 s on 8 vCPUs (AMD EPYC).", "r²SCAN+rVV10 single point of a molecule in the DFT code, with a search for lower electronic states (2 atoms): 14 s on 8 vCPUs (AMD EPYC).", "rev-vdW-DF2 single point of a molecule in the DFT code, with a search for lower electronic states (2 atoms): 8 s on 8 vCPUs (AMD EPYC).", "RPBE single point of a molecule in the DFT code, with a search for lower electronic states (2 atoms): 5 s on 8 vCPUs (AMD EPYC).", "HSE06-D3(BJ) single point of a molecule in the DFT code, with a search for lower electronic states (2 atoms): 11 s on 8 vCPUs (AMD EPYC).", "ωB97M-V single point of a molecule in the DFT code, with a search for lower electronic states (2 atoms): 29 s on 8 vCPUs (AMD EPYC).", "rev-vdW-DF2 single point, with a search for lower electronic states, 2 runs (80 to 82 atoms): 42 to 48 s each on 16 vCPUs (AMD EPYC, Intel Xeon).", "RPBE single point, with a search for lower electronic states, 2 runs (80 to 82 atoms): 28 to 39 s each on 16 vCPUs (AMD EPYC).", "HSE06-D3(BJ) single point, with a search for lower electronic states (80 atoms): 13 s on one H200.", "ωB97M-V single point, with a search for lower electronic states (80 atoms): 28 s on one H200.", "HSE06-D3(BJ) single point, with a search for lower electronic states (82 atoms): 248 s on 16 vCPUs (AMD EPYC).", "ωB97M-V single point, with a search for lower electronic states (82 atoms): 1,205 s on 16 vCPUs (Intel Xeon).", "r²SCAN+rVV10 force constants by finite differences in the DFT code, 7 runs (80 to 82 atoms): 279 to 1,396 s each on 16 vCPUs (AMD EPYC, Intel Xeon).", "r²SCAN+rVV10 force constants by finite differences in the DFT code (2 atoms): 21 s on 8 vCPUs (AMD EPYC).", "r²SCAN+rVV10 search for saddles and their ends in the DFT code, with the learned potential PET-MAD choosing the steps (82 atoms): 1,440 s on 16 vCPUs (Intel Xeon).", "first guesses at the step's saddles with the learned potential PET-MAD and D3(BJ) (82 atoms): 147 s on 16 vCPUs (Intel Xeon).", "relaxations with a learned potential, and not DFT (82 atoms): 33 s on one shared H100.", "checks of the proposed structures with the learned potential PET-MAD and D3(BJ) (82 atoms): 15 s on 8 vCPUs (AMD EPYC).", "rev-vdW-DF2 single points on 5 structures in the DFT code, with a search for lower electronic states (82 atoms): 389 s on 16 vCPUs (Intel Xeon).", "RPBE single points on 5 structures in the DFT code, with a search for lower electronic states (82 atoms): 114 s on 16 vCPUs (AMD EPYC).", "HSE06-D3(BJ) single points on 5 structures in the DFT code, with a search for lower electronic states (82 atoms): 2,929 s on 16 vCPUs (Intel Xeon).", "ωB97M-V single points on 5 structures in the DFT code, with a search for lower electronic states (82 atoms): 6,102 s on 16 vCPUs (Intel Xeon)."]}